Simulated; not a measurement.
{"formula": "SrCO3", "space_group": "Pnma", "property": "the elastic constants, and the bulk, shear and Young's moduli", "method": {"name": "small strains, starting from the crystal as relaxed in RPBE", "program": "our DFT code", "run_in": "RPBE", "as_run": ["Our DFT code strained the relaxed crystal, in RPBE."], "by_quantity": ["bulk modulus: RPBE, Hill's mean"], "in_general": "The cell is strained slightly along each independent direction, its atoms are relaxed, and the elastic constants are read from the stresses, in the ground state's own method and magnetic order. The moduli are Hill's means for a dense polycrystal at 0 K. They say how a perfect crystal gives at first, and nothing of when it yields or breaks. Our DFT code, VASP or ABINIT gives the forces and stresses, and our own scripts fit the constants to them. Outside our DFT code they also relax the atoms, and they correct VASP's stress for its cutoff."}, "notes": ["Our DFT code strained the relaxed crystal, in RPBE."], "values": {"bulk_modulus_in_GPa": 49, "shear_modulus_in_GPa": 25, "Young's_modulus_in_GPa": 64}, "structure": {"cell": {"a": 6.341, "b": 5.224, "c": 8.58}, "sites": [["Sr", "4c", 0.2443, 0.25, 0.0838], ["C", "4c", 0.0799, 0.25, 0.7413], ["O", "4c", 0.0874, 0.25, 0.59], ["O", "8d", 0.0815, 0.0341, 0.8177]], "relaxed_in": "RPBE", "starting_structure": "a measured one from the Crystallography Open Database"}, "notes_on_the_results": {"notes": ["Elastic constants in GPa (atoms relaxed under strains of about 1%, x along a and y in the plane of a and b): C₁₁ = 64.6, C₁₂ = 22.9, C₁₃ = 30.5, C₂₂ = 117, C₂₃ = 41.0, C₃₃ = 84.1, C₄₄ = 27.6, C₅₅ = 26.4, C₆₆ = 18.2.", "A polycrystal, by Hill's mean: bulk modulus 48.7 GPa, shear modulus 25.0 GPa, Young's modulus 64.1 GPa, Poisson's ratio 0.28."]}, "run_times": {"this_calculation": ["Our DFT code, RPBE relaxation in a fixed cell for the elastic constants, 7 runs (20 atoms, 72 k-points): from 11 s (6 steps) to 39 s (7 steps) on 16 vCPUs, summing to 2.2 min."]}}